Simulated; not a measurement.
{"formula": "IrAsTe", "space_group": "P2_13", "property": "piezoelectric response", "method": {"name": "r²SCAN, from the Berry phases and stresses of strained cells, the Born charges and the vibrations at Γ, at 0 K", "program": "dft", "known_error": "In our tests of r²SCAN on three crystals like wurtzite, d₃₃ was 2 to 20% from the measured one, and a soft crystal's coefficients, or those whose electrons' and atoms' parts largely cancel, can be much further off."}, "notes": ["The coefficients are the independent ones of one domain, in Voigt's notation, with x along a and y in the plane of a and b. e is for a held strain, and d for a free crystal. Both change sign in the inverted crystal.", "The values leave out spin–orbit coupling."], "caution": "The crystal's structure or ground state is in some doubt; see the notes after the results.", "values": {"largest_longitudinal_e_C_per_m2": 0.17, "largest_longitudinal_d_pC_per_N": 1.0, "largest_shear_d_pC_per_N": 1.7, "size_of_hydrostatic_d_pC_per_N": 0.0, "largest_longitudinal_g_mV_m_per_N": 5.0, "largest_thickness_coupling_k2_percent": 0.1, "largest_shear_thickness_coupling_k2_percent": 0.1, "largest_clamped_film_e31f_C_per_m2": 0.17, "largest_harvesting_figure_GPa": 0.16, "e_C_per_m2": {"e14": 0.14}, "d_pC_per_N": {"d14": 1.7}, "elastic_constants_GPa": {"C11": 326, "C12": 65.4, "C44": 86.7}}, "structure": {"cell": {"a": 6.204}, "sites": [["Ir", "4a", 0.0111, 0.0111, 0.0111], ["As", "4a", 0.6221, 0.6221, 0.6221], ["Te", "4a", 0.3784, 0.3784, 0.3784]], "relaxed_in": "r²SCAN", "starting_structure": "a calculated one from the Materials Project"}, "ground_state": {"method": "r²SCAN", "program": "dft", "energy_above_hull_meV_per_atom": 0, "magnetic_order": "none"}, "notes_on_the_results": {"notes": ["The longitudinal e is largest in size along [111], at +0.17 C/m². Of that, +0.12 comes from the electrons with the atoms held, and +0.05 from the atoms' shifts.", "A plate's most nearly longitudinal thickness vibration has a coupling k² of up to 0.1%, with the plate's normal along [111]. Along it, the static permittivity with the cell held is 21.6, and the stiffness against stretching is 268 GPa. A shear thickness vibration's k² is up to 0.1%, with the normal along (x, y, z) = (0.71, 0.00, 0.71). Its motion is along (x, y, z) = (0.00, 1.00, 0.00), with an e of 0.14 C/m² in size and a stiffness at zero field of 86.7 GPa. The static permittivity along that normal is 21.6.", "In a film that its substrate holds in the plane, the transverse coefficient e₃₁,f, which is the charge on its faces for a stretch in the plane, is up to 0.17 C/m² in size, with the film's normal along (x, y, z) = (0.39, 0.39, 0.84). With that normal, e₃₁,f is −0.17 C/m² for a stretch along (x, y, z) = (0.71, −0.71, 0.00), against −0.03 for one across that. Of the −0.17, −0.13 comes from the electrons with the atoms held, and −0.04 from the atoms' shifts. The harvesting figure e₃₁,f²/ε is up to 0.16 GPa, with the normal along (x, y, z) = (0.39, 0.39, 0.84), where the film's relative permittivity is 21.7.", "In size, the largest longitudinal d is 1.0 pC/N, along [111]. The largest voltage coefficient g of a plate with electrodes on its faces, which is d over the free crystal's permittivity, both along its normal, is 5.0 mV m/N, along [111]. The largest shear coefficient of any cut is 1.7 pC/N in size, with the field along [001], and the shear in the plane normal to the field. The crystal isn't polar, so an equal pressure on all sides gives no polarisation.", "The remaining notes are on the crystal's structure and ground state.", "Without spin–orbit coupling, a narrow gap in r²SCAN of a compound of Sb, Te, Hg or Tl can be too wide as well as too narrow."]}, "run_times": {"this_property": ["r²SCAN DFPT Γ-point phonons, permittivity and Born charges with their ground state (12 atoms, 54 k-points, further k-points of its own for the field's response): 68 s on 4 vCPUs (AMD EPYC 9R45).", "r²SCAN single point with Berry-phase polarisation, 3 runs (12 atoms, 6×6×6 k-mesh): 24 to 96 s each on 4 vCPUs (Intel Xeon), summing to 3.3 min.", "Together these used 18 vCPU-minutes."]}}